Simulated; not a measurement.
{"formula": "Ba2UO2(PO4)2", "space_group": "C2/m", "property": "surface energy and band edges", "of": {"face": "(2 0 -1)", "termination": "Ba, with O at 0.44 Å beneath it as cut"}, "method": {"name": "r²SCAN on a slab, with HSE06 for the band edges that are marked so", "program": "dft", "known_error": "In our tests on ten faces, ionisation energies were on average 0.4 eV off in HSE06 and 0.8 in r²SCAN, and up to 1.1 and 1.7 too low (MgO), and seven faces' affinities 0.3 and 0.4 eV off on average, and up to 0.9 and 1.2; the surface energy is untested."}, "notes": ["The cut breaks 22.1 Ba–O (2.66 to 3.27 Å) bonds per nm², for the two new faces together.", "The slab is bare and stoichiometric. A learned potential (PET-OMat) chose its cut and starting positions, from which r²SCAN relaxed it, with its middle held. A reconstruction may have been missed.", "The remaining notes are on the crystal's structure and ground state.", "A real form can lie above another if it is made at high pressure or temperature. DFT can also misrank two forms, as r²SCAN puts rutile above anatase, and hcp Co above bcc.", "Where empty 5f levels set the gap, that in r²SCAN can be far narrower than a hybrid functional's, and we haven't tested it against measurement.", "With spin–orbit coupling a gap in r²SCAN is usually too narrow, so it needn't be nearer the real one than the gap without."], "caution": "The crystal's structure or ground state is in some doubt; see the notes after the results.", "values": {"surface_energy_J_per_m2": 0.52, "ionisation_energy_eV": 5.64, "electron_affinity_eV": 3.12, "ionisation_energy_hse06_eV": 6.4, "electron_affinity_hse06_eV": 2.15, "gap_at_face_eV": 2.52, "tensile_surface_stress_averaged_over_directions_N_per_m": -0.2, "outer_atoms_move_out_from_slab_middle_A": {"Ba": -0.37}}, "structure": {"cell": {"a": 12.634, "b": 5.457, "c": 7.004, "beta": 103.1}, "sites": [["Ba", "4i", 0.3382, 0, 0.2942], ["U", "2a", 0, 0, 0], ["P", "4i", 0.3518, 0, 0.7758], ["O", "4i", 0.0302, 0, 0.7625], ["O", "4i", 0.244, 0, 0.6264], ["O", "4i", 0.4486, 0, 0.6811], ["O", "8j", 0.1425, 0.2733, 0.0845]], "relaxed_in": "r²SCAN", "starting_structure": "a measured one from the Crystallography Open Database", "slab": {"atoms": 60, "thickness_A": 20.8, "surface_cell": {"a": 5.46, "b": 8.74, "gamma": 71.8}}}, "ground_state": {"method": "r²SCAN", "program": "dft", "energy_above_hull_meV_per_atom": 6, "magnetic_order": "none"}, "notes_on_the_results": {"notes": ["The band edges in HSE06 rest on its gap for the crystal, of 4.25 eV. Spin–orbit coupling, which is left out, may narrow this gap, as it does those of UO₃'s forms by 0.4 to 1.0 eV (Wei et al., 2025). Without it, HSE06's gaps for four of those are 0.3 to 1.3 eV wider than the measured ones. A uranyl group also absorbs light from about 2.5 eV (Skrodzki et al., 2018, Sci. Rep. 8, 11629), by an excitation within the group, which a band gap leaves out.", "The values leave out spin–orbit coupling, which takes the crystal's gap from 2.52 to 2.35 eV, and can move both band edges.", "The remaining notes are on the crystal's structure and ground state.", "The crystal lies 6 meV per atom above another structure of this formula, a measured one (COD 4340351) in space group P-1."]}, "run_times": {"this_property": ["The learned potential PET-OMat, first guess at the structure, which DFT may not use (15 atoms): 12 s on 4 vCPUs (Intel Xeon).", "The learned potential PET-OMat, screening and relaxations of candidate slabs, 3 runs (at most 128 atoms): from 1.7 min (1 face) to 10 min (14 faces) on 16 vCPUs (Intel Xeon), summing to 14 min.", "r²SCAN relaxation in a fixed cell, 6 runs (9 k-points, cell with vacuum): from 28 s (45 atoms, 6 steps) to 70 s (45 atoms, 8 steps) on 16 vCPUs (Intel Xeon), summing to 4.2 min.", "r²SCAN single point, 7 runs: from 12 s (15 atoms, 48 k-points) to 80 s (30 atoms, 16 k-points, cell with vacuum) on 4 vCPUs (Intel Xeon), summing to 4.9 min.", "r²SCAN single point, 5 runs (cell with vacuum): from 17 s (45 atoms, 9 k-points) to 42 s (60 atoms, 16 k-points) on 16 vCPUs (Intel Xeon), summing to 2.2 min.", "r²SCAN single point with band energies, 3 runs (cell with vacuum): from 37 s (45 atoms, 16 k-points, bands at 26 k-points) to 81 s (60 atoms, 16 k-points, bands at 26 k-points) on 16 vCPUs (Intel Xeon), summing to 2.6 min.", "r²SCAN single point with band energies, 2 runs (15 atoms, bands at 1 k-point): 11 s (36 k-points) and 16 s (48 k-points) on 4 vCPUs (Intel Xeon).", "HSE06 single point with band energies (15 atoms, 48 k-points, bands at 3 k-points): 1.7 min on 16 vCPUs (Intel Xeon).", "HSE06 single point, 3 runs (cell with vacuum): from 3.2 min (30 atoms, 9 k-points) to 29 min (45 atoms, 9 k-points) on 16 vCPUs (Intel Xeon), summing to 37 min.", "Together these used 17 vCPU-hours.", "These runs were for 3 cuts of its faces together."]}}